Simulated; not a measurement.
{"formula": "Zr8NbBi2", "space_group": "C2/m", "property": "electric field gradients and quadrupole couplings", "method": {"name": "r²SCAN", "program": "dft", "known_error": "In our tests on 74 crystals, 83 quadrupole couplings of various elements lay typically 10% from the measured ones, and within 25% four times in five, though small ones can be far off."}, "notes": ["The gradients are for atoms at rest. Vzz is the tensor's principal value of largest size. A coupling is the size of eQVzz/h, for the isotope's tabulated quadrupole moment Q (Stone, IAEA, INDC(NDS)-0833, 2021, and for Bi arXiv:2503.19488). A site's number counts its element's sites in the structure's order. The gradients are calculated with harder PAW data than usual, which can change the gradients at elements other than Bi by about a tenth.", "Spin–orbit coupling is left out, which can move the gradients at and beside Bi. In our tests it moved some heavy elements' by next to nothing, and Bi's in Bi₂Se₃ by over half."], "caution": "Some of these results are doubtful; see the notes after them.", "values": {"sites": {"Zr1": {"Vzz_1e21_V_per_m2": -3.75, "asymmetry": 0.28, "isotope": "91Zr", "quadrupole_coupling_size_MHz": 16.0, "highest_NQR_line_MHz": 4.72}, "Zr2": {"Vzz_1e21_V_per_m2": -7.47, "asymmetry": 0.55, "isotope": "91Zr", "quadrupole_coupling_size_MHz": 31.8, "highest_NQR_line_MHz": 9.06}, "Zr3": {"Vzz_1e21_V_per_m2": 4.0, "asymmetry": 0.22, "isotope": "91Zr", "quadrupole_coupling_size_MHz": 17.0, "highest_NQR_line_MHz": 5.06}, "Zr4": {"Vzz_1e21_V_per_m2": 6.85, "asymmetry": 0.53, "isotope": "91Zr", "quadrupole_coupling_size_MHz": 29.1, "highest_NQR_line_MHz": 8.34}, "Nb": {"Vzz_1e21_V_per_m2": 14.0, "asymmetry": 0.21, "isotope": "93Nb", "quadrupole_coupling_size_MHz": 108, "highest_NQR_line_MHz": 18.0}, "Bi": {"Vzz_1e21_V_per_m2": 9.99, "asymmetry": 0.5, "Vzz_axis": "at 75° to its shortest bond (to Zr)", "isotope": "209Bi", "quadrupole_coupling_size_MHz": 102, "highest_NQR_line_MHz": 16.6}}}, "structure": {"cell": {"a": 14.364, "b": 5.228, "c": 8.063, "beta": 123.69}, "sites": [["Zr", "4i", 0.0872, 0, 0.7353], ["Zr", "4i", 0.1703, 0, 0.4464], ["Zr", "4i", 0.3694, 0, 0.9159], ["Zr", "4i", 0.4523, 0, 0.644], ["Nb", "2a", 0, 0, 0], ["Bi", "4i", 0.2746, 0, 0.2022]], "relaxed_in": "r²SCAN", "starting_structure": "a calculated one from the Alexandria database"}, "ground_state": {"method": "r²SCAN", "program": "dft", "energy_above_hull_meV_per_atom": 84, "magnetic_order": "none"}, "notes_on_the_results": {"notes": ["By Löwdin's projections, Bi's p orbital along the axis of Vzz holds 1.21 electrons, and the two across it 1.25 each on average. These counts move charge from anions to cations, so they compare only between sites with like neighbours, and to about 0.03 electron. In our tests an imbalance of under 0.2 electron followed the gradient poorly.", "At Zr1, Zr2, Zr3, Zr4 and Nb, a coarser mesh of k-points may change the gradient by up to a quarter, or by 0.04 × 10²¹ V/m² where it is small."]}, "run_times": {"this_property": ["r²SCAN single point with electric field gradients, 2 runs (11 atoms, 800 eV cutoff): 31 s (360 k-points) and 85 s (768 k-points) on 16 vCPUs (AMD EPYC).", "r²SCAN single point (11 atoms, 360 k-points): 20 s on 16 vCPUs (AMD EPYC).", "Together these used 36 vCPU-minutes."]}}